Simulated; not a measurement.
{"formula": "SrLa2H8", "space_group": "Immm", "property": "relaxed structure and formation energy", "method": {"name": "r²SCAN", "program": "dft", "known_error": "On compounds other than oxides and halides in our tests, it missed measured formation enthalpies by 0.06 eV per atom and volumes by 1.6% on average. Its competing phases and elements may have used any of our builds. Put on one zero, their energies agreed within 0.13 meV per atom in nine of ten, but about one magnetic run in fifty ended in another state."}, "notes": ["A learned potential took the relaxation's first steps, and DFT finished it. No distortion of lower symmetry was looked for, except any that an order of spins or orbitals brings, so the crystal may be unstable against one.", "The hull is built from a list of measured and predicted phases of these elements, in the same method. Most of those were relaxed by a learned potential and then loosely by DFT, which in a few left the potential's cell as it was.", "The formation energy leaves out zero-point energy, which matters with so much hydrogen.", "A label such as H1 counts that element's sites, in the structure's order.", "The formation energy is relative to fcc Sr (ferromagnetic in r²SCAN, unlike the real metal; the moments lower that metal by about 8 meV per Sr atom), double hcp La and H₂ molecules.", "Our list of phases has no other structure of this formula, so none was compared.", "The gap in r²SCAN is typically 20 to 30% too narrow, by our tests."], "structure": {"cell": {"a": 4.021, "b": 5.56, "c": 12.056}, "sites": [["Sr", "2a", 0, 0, 0], ["La", "4i", 0, 0, 0.3219], ["H", "4h", 0, 0.2157, 0.5], ["H", "4j", 0.5, 0, 0.1823], ["H", "8l", 0, 0.273, 0.1568]], "relaxed_in": "r²SCAN", "before_relaxation": {"source": "a calculated one from the Alexandria database", "space_group": "Immm", "cell": {"a": 4.008, "b": 5.504, "c": 11.998}, "sites": [["Sr", "2a", 0, 0, 0], ["La", "4i", 0, 0, 0.3218], ["H", "4h", 0, 0.2159, 0.5], ["H", "4j", 0.5, 0, 0.182], ["H", "8l", 0, 0.2726, 0.1575]]}}, "values": {"formation_energy_eV_per_atom": -0.685, "energy_above_hull_meV_per_atom": 0, "cohesive_energy_eV_per_atom": 3.26, "band_gap_eV": 1.76, "gap_is_direct": false, "least_direct_gap_eV": 2.6, "density_g_per_cm3": 4.6, "volume_Å3_per_atom": 12.25, "magnetic_order": "none", "dimensions_of_bonding": 3, "is_polar": false, "nearest_neighbours_Å": {"H–H": 2.32, "La–H": 2.39, "Sr–H": 2.42}, "neighbours": {"Sr": "12 H (4 at 2.42, 4 at 2.56 and 4 at 2.98 Å) [distorted SrH₁₂ cuboctahedron]", "La": "12 H at 2.39 to 2.78 Å [distorted LaH₁₂ anticuboctahedron]", "H1": "1 H at 2.40 Å, 2 La at 2.46 Å and 2 Sr at 2.56 Å", "H2": "2 H at 2.32 Å (66° apart), 4 La (2 at 2.62 and 2 at 2.78 Å) and 2 Sr at 2.98 Å", "H3": "1 H at 2.32 Å, 3 La (2 at 2.39 and 1 at 2.50 Å) and 1 Sr at 2.42 Å"}, "shortest_distances_of_other_pairs_Å": {"La–La": 3.84, "Sr–La": 3.88}, "lowest_mixture_of_other_formulas": [{"formula": "LaH3", "space_group": "P6_3cm", "share_of_atoms": 0.727, "formation_energy_eV_per_atom": -0.683, "structure_is_by_analogy": true}, {"formula": "SrH2", "space_group": "Pnma", "share_of_atoms": 0.273, "formation_energy_eV_per_atom": -0.661, "structure_is_from": "the Materials Project"}], "energy_above_that_mixture_meV_per_atom": -8}, "notes_on_the_results": {"notes": ["Through its 12 H, Sr shares faces with 2 Sr and 10 La, and corners with 4 La. Through its 12 H, La shares faces with 5 Sr and 6 La, an edge with 1 La, and corners with 2 Sr and 2 La.", "The relaxed crystal is itself among the listed phases, one from Alexandria.", "No moments survive from a start with parallel spins.", "The band gap is indirect, from a point near k = (0, 0.25, 1) to a point near k = (0.4, 0, 1). The least direct gap lies at a point near k = (0, 0.25, 1). Here k is in the reciprocal axes of the conventional cell."]}, "run_times": {"relaxation_and_ground_state": ["The learned potential PET-MAD, first guess at the structure, which DFT may not use (11 atoms): 16 s on 4 vCPUs (AMD EPYC).", "r²SCAN single point, 2 runs (11 atoms): 8 s (64 k-points, spin-polarised) and 8 s (320 k-points) on 4 vCPUs (AMD EPYC).", "r²SCAN relaxation (11 atoms, 64 k-points, 5 steps): 7 s on 4 vCPUs (AMD EPYC).", "r²SCAN single point with band energies, 2 runs (11 atoms, 64 k-points): 8 s (bands at 49 k-points) and 10 s (bands at 98 k-points) on 4 vCPUs (AMD EPYC).", "Together these used 3.8 vCPU-minutes."]}}